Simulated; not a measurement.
{"material": "amorphous Ta₀.₆Ti₀.₄O₂.₃ on monolayer MoTe₂", "family": "amorphous insulators on monolayer channels", "design": {"channel": "MoTe2", "host": "Ta", "guest": "Ti", "share": 0.4, "nitrogen": 0}, "what": "one periodic stack of amorphous Ta₀.₆Ti₀.₄O₂.₃ and monolayer MoTe₂, with two interfaces", "formula": "Mo12Ta24Ti16H8O96Te24", "method": "A stack is periodic, with one perfect trigonal prismatic sheet of 12 formula units between the two faces of a film of the insulator. The film was melted and quenched alone by the learned potential PET-MAD, with every mass set to 25 u, and four hydrogens on each face, which extra anions balance (two H₂O in an oxide). Restraints kept it within 21 Å, the anions apart, and each hydrogen on an anion near its face. That potential, with D3's dispersion, laid the sheet on the film and set the stack's height. Then r²SCAN+rVV10 relaxed its atoms for up to about eight steps at Γ, and r²SCAN at one other k-point lined up the sheet and the film's middle by the potentials at their atoms. The insulator's edges are medians over 6 cells of the glass alone, which PET-MAD quenched and r²SCAN relaxed. They are from PBE0 with 1/ε∞ of exact exchange, in one snapshot of PET-MAD's zero-point and 300 K vibrations. The sheet is cut from the 2H crystal, as r²SCAN+rVV10 relaxes that. Its edges are the free sheet's in HSE06, each moved as spin–orbit coupling moves r²SCAN's. The code is our DFT code, but for the crystal, the spin–orbit shifts and the glass's ε∞, which are VASP's.", "check_against_measurements": {"summary": "This method failed its check, against 20 barriers for holes by photoemission on MoS₂ and WS₂ of one or more layers. A change of insulator was 1.31 eV off (root mean square), where 0.5 was allowed and predicting no change gives 1.28. The values were 1.0 eV off, and the worst, one each of TiO₂ and ZnO, 2.5 eV. Three changes of channel on silica were 0.95 eV off, against 0.57. Six conduction edges by internal photoemission were from 0.4 eV too low to 1.4 eV too high. These figures are from before hydrogen was tethered to the anions in the melt. The channel's gap, which the barrier for electrons subtracts, is unchecked, as are the density, the permittivity and the bonds.", "properties": {}}, "caveats": ["The barriers rest on the dipoles of the film's faces, which the potential and the assumed amount of hydrogen set, and the standard errors leave that out. The potential feels no long-range field, and nothing keeps a film unpolarised. So a stack's barriers are for the film's middle, between faces whose own can differ by 2 eV. An insulator that is grown on a sheet may meet it quite differently, and its screening of the sheet's gap isn't included.", "A stack has a gap if r²SCAN gives it over 0.3 eV at its one k-point. The others are averaged in, and the mean is unsound if they are the majority.", "By our own rule, a cell is partly crystallised if its cations' strongest Bragg peak is over half a perfect crystal's. Glassy ones have 0.15 to 0.4 of it, and some lie between.", "The hybrid's gaps of these glasses can miss those of real films by about 2 eV either way. Silica's is 9.9 eV against a measured 8.9 (Afanas'ev and Stesmans, 2000).", "The quick quench leaves defects in some films, such as molecules of water, or silicon with under four anions."], "this_stack": {"electron_barrier_ev": 0.317, "hole_barrier_ev": 3.612, "r2scan_gap_at_one_k_point_ev": 0.798}, "mean_of_all_stacks": {"electron_barrier_ev": 0.236, "hole_barrier_ev": 3.693, "percent_with_a_gap": 93.75}, "partly_crystallised": false, "strongest_bragg_peak_of_the_cations": 0.335, "closest_pair_across_without_hydrogen": {"atoms": "Te–O", "angstrom": 3.05}, "hydrogens_on_no_anion": 0, "oxygens_with_two_or_more_hydrogens": 0, "quench_ps": 13.8, "structure_from_learned_potential": {"lattice_angstrom": [[12.271, 0.0, 0.0], [-6.135, 10.627, 0.0], [0.0, 0.0, 25.467]], "sites_fractional": [["Mo", 0.1795, 0.6645, 0.0783], ["Te", 0.8455, 0.3305, 0.0077], ["Te", 0.8477, 0.331, 0.1495], ["Mo", 0.3465, 0.9969, 0.0789], ["Te", 0.0123, 0.6631, 0.0076], ["Te", 0.0136, 0.666, 0.1489], ["Mo", 0.1811, 0.1654, 0.0783], ["Te", 0.8459, 0.8301, 0.0067], ["Te", 0.8442, 0.8284, 0.1472], ["Mo", 0.3465, 0.4974, 0.0779], ["Te", 0.0154, 0.1657, 0.008], ["Te", 0.0131, 0.1662, 0.1475], ["Mo", 0.5126, 0.8305, 0.0787], ["Te", 0.1801, 0.4983, 0.0072], ["Te", 0.1802, 0.498, 0.1485], ["Mo", 0.5132, 0.3303, 0.0787], ["Te", 0.1808, 0.9982, 0.0078], ["Te", 0.1792, 0.9969, 0.1484], ["Mo", 0.6786, 0.6627, 0.0771], ["Te", 0.3479, 0.3311, 0.0074], ["Te", 0.3466, 0.3314, 0.1489], ["Mo", 0.8468, 0.9976, 0.0777], ["Te", 0.5123, 0.6645, 0.0072], ["Te", 0.5134, 0.6634, 0.1483], ["Mo", 0.6803, 0.1642, 0.0793], ["Te", 0.3464, 0.8307, 0.008], ["Te", 0.3459, 0.8302, 0.1493], ["Mo", 0.8477, 0.4974, 0.079], ["Te", 0.5133, 0.1626, 0.0091], ["Te", 0.5127, 0.1635, 0.1497], ["Mo", 0.0128, 0.8307, 0.0777], ["Te", 0.6815, 0.4954, 0.0082], ["Te", 0.6801, 0.4979, 0.1486], ["Mo", 0.0136, 0.3325, 0.0778], ["Te", 0.6788, 0.9974, 0.0082], ["Te", 0.6806, 0.9967, 0.1489], ["O", 0.9865, 0.6702, 0.5822], ["O", 0.8246, 0.1469, 0.7947], ["Ta", 0.2914, 0.1575, 0.7484], ["Ta", 0.5114, 0.407, 0.8633], ["O", 0.8738, 0.8365, 0.7199], ["Ta", 0.9789, 0.5739, 0.3277], ["O", 0.1164, 0.0156, 0.7041], ["O", 0.37, 0.4836, 0.7566], ["O", 0.9369, 0.2053, 0.5853], ["O", 0.3605, 0.13, 0.5921], ["Ti", 0.4939, 0.6268, 0.4785], ["Ta", 0.222, 0.3305, 0.4541], ["Ti", 0.9359, 0.6067, 0.7934], ["O", 0.0187, 0.5198, 0.5054], ["Ta", 0.7137, 0.3043, 0.3789], ["O", 0.5923, 0.9924, 0.7388], ["O", 0.8359, 0.2352, 0.6926], ["O", 0.8856, 0.0432, 0.6806], ["O", 0.3409, 0.3563, 0.8538], ["O", 0.7997, 0.2537, 0.5151], ["O", 0.0442, 0.9916, 0.3461], ["O", 0.5418, 0.2293, 0.3829], ["O", 0.4039, 0.9779, 0.2905], ["O", 0.9677, 0.7704, 0.8002], ["O", 0.5639, 0.935, 0.3609], ["Ta", 0.9913, 0.374, 0.5423], ["O", 0.1811, 0.4619, 0.4295], ["Ti", 0.7963, 0.8773, 0.669], ["O", 0.9944, 0.7277, 0.3134], ["O", 0.6323, 0.1392, 0.5858], ["O", 0.6042, 0.2158, 0.7001], ["O", 0.7466, 0.4148, 0.4357], ["Ti", 0.4961, 0.8541, 0.6892], ["Ta", 0.2438, 0.6309, 0.416], ["Ta", 0.6817, 0.3023, 0.5441], ["O", 0.9077, 0.5334, 0.8571], ["O", 0.6083, 0.5702, 0.4533], ["O", 0.1393, 0.4593, 0.5794], ["Ta", 0.2388, 0.4066, 0.8135], ["O", 0.068, 0.5741, 0.3845], ["O", 0.4498, 0.7485, 0.6276], ["O", 0.2386, 0.1886, 0.275], ["O", 0.0863, 0.1473, 0.4252], ["Ti", 0.3018, 0.6098, 0.5986], ["O", 0.8534, 0.7123, 0.5083], ["O", 0.1553, 0.4688, 0.7642], ["O", 0.7629, 0.544, 0.6379], ["O", 0.2939, 0.0534, 0.4808], ["O", 0.0913, 0.6453, 0.7757], ["O", 0.2355, 0.7067, 0.5784], ["O", 0.7259, 0.4725, 0.5306], ["O", 0.693, 0.931, 0.5894], ["O", 0.534, 0.2281, 0.5048], ["O", 0.3691, 0.967, 0.4081], ["Ta", 0.1767, 0.6047, 0.722], ["O", 0.4505, 0.2511, 0.7784], ["Ta", 0.2863, 0.3984, 0.6948], ["O", 0.7716, 0.1984, 0.4039], ["Ti", 0.5809, 0.754, 0.5794], ["Ti", 0.9367, 0.1349, 0.8354], ["O", 0.8448, 0.034, 0.3786], ["O", 0.6269, 0.4771, 0.8068], ["Ta", 0.7191, 0.0723, 0.3463], ["Ta", 0.0139, 0.9222, 0.7664], ["O", 0.8125, 0.4972, 0.7459], ["Ta", 0.754, 0.5683, 0.4659], ["O", 0.9931, 0.997, 0.2393], ["O", 0.5583, 0.5267, 0.9103], ["O", 0.4687, 0.382, 0.5606], ["O", 0.5346, 0.2798, 0.8956], ["O", 0.6363, 0.8262, 0.6888], ["Ta", 0.9677, 0.8314, 0.558], ["O", 0.8133, 0.4409, 0.3304], ["Ti", 0.9052, 0.5426, 0.6309], ["Ta", 0.9077, 0.9957, 0.3018], ["O", 0.1108, 0.824, 0.5131], ["O", 0.1012, 0.1308, 0.6085], ["O", 0.1928, 0.0213, 0.7936], ["O", 0.2864, 0.1211, 0.3683], ["O", 0.4133, 0.676, 0.4319], ["Ta", 0.206, 0.0715, 0.6371], ["O", 0.8734, 0.4028, 0.5927], ["O", 0.1072, 0.8581, 0.4057], ["Ti", 0.0451, 0.1451, 0.5436], ["O", 0.8625, 0.0653, 0.4996], ["O", 0.5674, 0.4174, 0.695], ["O", 0.338, 0.7544, 0.7209], ["O", 0.1163, 0.9156, 0.6064], ["O", 0.0778, 0.2851, 0.8433], ["O", 0.6797, 0.2617, 0.7917], ["O", 0.3747, 0.2772, 0.4528], ["O", 0.5982, 0.9872, 0.4948], ["O", 0.361, 0.463, 0.4828], ["Ti", 0.9223, 0.0255, 0.4404], ["O", 0.0302, 0.1764, 0.3126], ["Ta", 0.7181, 0.0612, 0.54], ["O", 0.2158, 0.2587, 0.7637], ["O", 0.4189, 0.4708, 0.6455], ["Ta", 0.9463, 0.8099, 0.3721], ["Ti", 0.9501, 0.2024, 0.6593], ["O", 0.9601, 0.0119, 0.8063], ["Ta", 0.5746, 0.4718, 0.6223], ["O", 0.4784, 0.9732, 0.6502], ["Ti", 0.3912, 0.1506, 0.42], ["O", 0.6265, 0.6412, 0.6034], ["O", 0.1045, 0.3039, 0.6801], ["O", 0.8632, 0.8394, 0.6084], ["O", 0.0499, 0.5358, 0.2698], ["Ta", 0.6353, 0.374, 0.752], ["O", 0.2253, 0.732, 0.4676], ["O", 0.8598, 0.6445, 0.4033], ["O", 0.8848, 0.8673, 0.4287], ["O", 0.8638, 0.074, 0.8988], ["O", 0.6853, 0.1882, 0.314], ["Ta", 0.5006, 0.1332, 0.6405], ["O", 0.2948, 0.2454, 0.6775], ["O", 0.2606, 0.3358, 0.3788], ["Ta", 0.7133, 0.1593, 0.7464], ["O", 0.4164, 0.6276, 0.5476], ["Ti", 0.4023, 0.9004, 0.3514], ["O", 0.2564, 0.5404, 0.6689], ["O", 0.293, 0.5468, 0.8594], ["O", 0.0455, 0.5776, 0.6752], ["O", 0.214, 0.2259, 0.5213], ["O", 0.2984, 0.73, 0.3524], ["O", 0.7717, 0.023, 0.2834], ["O", 0.8308, 0.8228, 0.3218], ["O", 0.5999, 0.3133, 0.6092], ["Ta", 0.1712, 0.178, 0.3457], ["O", 0.0628, 0.2932, 0.4989], ["Ti", 0.3828, 0.2379, 0.5252], ["O", 0.3487, 0.0816, 0.6889], ["O", 0.6248, 0.7625, 0.5108], ["Ti", 0.1128, 0.6802, 0.5339], ["Ti", 0.2202, 0.8943, 0.4552], ["O", 0.0089, 0.9843, 0.5215], ["H", 0.4741, 0.0613, 0.2841], ["H", 0.3063, 0.1704, 0.2737], ["H", 0.0825, 0.0601, 0.2404], ["H", 0.0883, 0.4841, 0.2691], ["H", 0.9576, 0.501, 0.8722], ["H", 0.3558, 0.5697, 0.8863], ["H", 0.5385, 0.2176, 0.8739], ["H", 0.8046, 0.9862, 0.9042]]}, "structure_after_r2scan": {"lattice_angstrom": [[12.271, 0.0, 0.0], [-6.135, 10.627, 0.0], [0.0, 0.0, 25.467]], "sites_fractional": [["Mo", 0.1913, 0.6558, 0.077], ["Te", 0.8556, 0.3204, 0.0055], ["Te", 0.8579, 0.3214, 0.1483], ["Mo", 0.3563, 0.9851, 0.0778], ["Te", 0.0234, 0.6537, 0.0063], ["Te", 0.0233, 0.6561, 0.1469], ["Mo", 0.1933, 0.1561, 0.0768], ["Te", 0.8558, 0.82, 0.0045], ["Te", 0.8531, 0.8169, 0.1461], ["Mo", 0.3567, 0.4868, 0.0766], ["Te", 0.0264, 0.1554, 0.0065], ["Te", 0.0243, 0.1575, 0.1454], ["Mo", 0.5209, 0.8199, 0.0776], ["Te", 0.1906, 0.4888, 0.0059], ["Te", 0.1897, 0.4876, 0.1468], ["Mo", 0.5241, 0.3206, 0.0769], ["Te", 0.1916, 0.988, 0.0064], ["Te", 0.189, 0.9868, 0.1472], ["Mo", 0.6891, 0.6528, 0.0753], ["Te", 0.3589, 0.3215, 0.0058], ["Te", 0.3585, 0.3217, 0.1477], ["Mo", 0.8575, 0.9861, 0.0763], ["Te", 0.5215, 0.655, 0.006], ["Te", 0.5237, 0.6531, 0.1471], ["Mo", 0.6919, 0.1552, 0.0776], ["Te", 0.3566, 0.8211, 0.0062], ["Te", 0.356, 0.8197, 0.149], ["Mo", 0.8574, 0.4862, 0.0772], ["Te", 0.5231, 0.1516, 0.0076], ["Te", 0.5238, 0.1538, 0.148], ["Mo", 0.0217, 0.8211, 0.076], ["Te", 0.692, 0.4858, 0.0062], ["Te", 0.6907, 0.4881, 0.1471], ["Mo", 0.0226, 0.3227, 0.0759], ["Te", 0.6885, 0.9863, 0.0078], ["Te", 0.6913, 0.9867, 0.1475], ["O", 0.9829, 0.6701, 0.5846], ["O", 0.8346, 0.1494, 0.7898], ["Ta", 0.2927, 0.1601, 0.7489], ["Ta", 0.525, 0.4184, 0.8641], ["O", 0.8719, 0.8417, 0.724], ["Ta", 0.9819, 0.5729, 0.3252], ["O", 0.114, 0.0181, 0.7059], ["O", 0.3795, 0.4849, 0.7574], ["O", 0.9337, 0.2089, 0.585], ["O", 0.3536, 0.13, 0.5922], ["Ti", 0.4887, 0.627, 0.4788], ["Ta", 0.2156, 0.3323, 0.4544], ["Ti", 0.9342, 0.6011, 0.792], ["O", 0.007, 0.5215, 0.5043], ["Ta", 0.7128, 0.3067, 0.3817], ["O", 0.5965, 0.9956, 0.7364], ["O", 0.8382, 0.246, 0.6898], ["O", 0.8786, 0.0459, 0.681], ["O", 0.3527, 0.3705, 0.8557], ["O", 0.7957, 0.2563, 0.5149], ["O", 0.0382, 0.9908, 0.3481], ["O", 0.5402, 0.2338, 0.3858], ["O", 0.3917, 0.9769, 0.2914], ["O", 0.9778, 0.7692, 0.7968], ["O", 0.558, 0.9363, 0.3616], ["Ta", 0.985, 0.3777, 0.5413], ["O", 0.177, 0.4652, 0.4316], ["Ti", 0.7953, 0.8783, 0.6723], ["O", 0.9904, 0.7259, 0.3165], ["O", 0.6267, 0.1408, 0.5837], ["O", 0.6028, 0.2143, 0.6986], ["O", 0.7425, 0.413, 0.4412], ["Ti", 0.4953, 0.8564, 0.6889], ["Ta", 0.2402, 0.6344, 0.4164], ["Ta", 0.6748, 0.3039, 0.542], ["O", 0.8837, 0.5277, 0.8548], ["O", 0.6032, 0.5705, 0.4545], ["O", 0.1335, 0.4693, 0.5779], ["Ta", 0.248, 0.4124, 0.8154], ["O", 0.0677, 0.577, 0.384], ["O", 0.4478, 0.7515, 0.6273], ["O", 0.2352, 0.1935, 0.2769], ["O", 0.0811, 0.148, 0.4268], ["Ti", 0.2982, 0.6155, 0.598], ["O", 0.8476, 0.7125, 0.5116], ["O", 0.1665, 0.4634, 0.758], ["O", 0.7599, 0.5453, 0.6382], ["O", 0.2874, 0.0539, 0.4826], ["O", 0.0882, 0.6263, 0.7794], ["O", 0.2365, 0.7177, 0.5791], ["O", 0.7134, 0.4744, 0.5347], ["O", 0.686, 0.9334, 0.5887], ["O", 0.5266, 0.2277, 0.5036], ["O", 0.3655, 0.9696, 0.4103], ["Ta", 0.178, 0.604, 0.722], ["O", 0.4533, 0.2511, 0.7777], ["Ta", 0.2849, 0.4023, 0.6971], ["O", 0.7701, 0.2, 0.4052], ["Ti", 0.5779, 0.7559, 0.5796], ["Ti", 0.9412, 0.1414, 0.836], ["O", 0.8368, 0.0312, 0.3798], ["O", 0.631, 0.4795, 0.8041], ["Ta", 0.7137, 0.0729, 0.3466], ["Ta", 0.0164, 0.925, 0.7694], ["O", 0.8154, 0.4968, 0.742], ["Ta", 0.7483, 0.5694, 0.4687], ["O", 0.9809, 0.9851, 0.2407], ["O", 0.5832, 0.5443, 0.9074], ["O", 0.4605, 0.3808, 0.561], ["O", 0.5502, 0.294, 0.8972], ["O", 0.6325, 0.823, 0.6879], ["Ta", 0.9639, 0.8317, 0.5607], ["O", 0.8166, 0.4424, 0.334], ["Ti", 0.9007, 0.5416, 0.6335], ["Ta", 0.9021, 0.9939, 0.3026], ["O", 0.1049, 0.8225, 0.5148], ["O", 0.0949, 0.1311, 0.6099], ["O", 0.1957, 0.0239, 0.7943], ["O", 0.2825, 0.1217, 0.3697], ["O", 0.4096, 0.6762, 0.4318], ["Ta", 0.202, 0.0739, 0.6384], ["O", 0.8698, 0.4057, 0.5929], ["O", 0.1036, 0.8576, 0.4075], ["Ti", 0.0393, 0.1454, 0.5447], ["O", 0.8598, 0.066, 0.5013], ["O", 0.5678, 0.4153, 0.6936], ["O", 0.3373, 0.7559, 0.7212], ["O", 0.1118, 0.9156, 0.609], ["O", 0.086, 0.2905, 0.8424], ["O", 0.6855, 0.2635, 0.7891], ["O", 0.3663, 0.2757, 0.4535], ["O", 0.5964, 0.9898, 0.493], ["O", 0.3557, 0.4625, 0.4839], ["Ti", 0.9164, 0.0256, 0.4405], ["O", 0.0235, 0.1731, 0.3136], ["Ta", 0.7137, 0.0632, 0.5392], ["O", 0.2195, 0.2623, 0.7648], ["O", 0.4188, 0.4714, 0.6472], ["Ta", 0.9411, 0.8079, 0.3734], ["Ti", 0.949, 0.2053, 0.6587], ["O", 0.963, 0.0108, 0.8122], ["Ta", 0.5703, 0.4717, 0.6213], ["O", 0.4755, 0.9736, 0.6493], ["Ti", 0.3875, 0.1501, 0.4209], ["O", 0.6222, 0.6407, 0.6018], ["O", 0.1031, 0.3038, 0.6797], ["O", 0.8584, 0.8391, 0.6111], ["O", 0.0541, 0.5402, 0.2683], ["Ta", 0.636, 0.3739, 0.7507], ["O", 0.2223, 0.7327, 0.4692], ["O", 0.8513, 0.6459, 0.4068], ["O", 0.8855, 0.8698, 0.4316], ["O", 0.864, 0.1014, 0.898], ["O", 0.679, 0.1902, 0.3168], ["Ta", 0.4972, 0.1336, 0.64], ["O", 0.2907, 0.2466, 0.6782], ["O", 0.253, 0.3355, 0.3796], ["Ta", 0.7194, 0.1623, 0.7442], ["O", 0.4114, 0.6296, 0.5476], ["Ti", 0.3975, 0.9044, 0.3519], ["O", 0.2575, 0.5431, 0.6671], ["O", 0.2899, 0.5579, 0.8553], ["O", 0.0483, 0.5806, 0.6756], ["O", 0.2077, 0.2276, 0.5225], ["O", 0.2968, 0.735, 0.3533], ["O", 0.7664, 0.0228, 0.2848], ["O", 0.8247, 0.8211, 0.3253], ["O", 0.5942, 0.3117, 0.6083], ["Ta", 0.166, 0.1772, 0.3465], ["O", 0.0573, 0.2953, 0.4995], ["Ti", 0.3738, 0.237, 0.5253], ["O", 0.3472, 0.0843, 0.6885], ["O", 0.619, 0.7643, 0.5106], ["Ti", 0.1076, 0.6798, 0.5359], ["Ti", 0.2163, 0.8948, 0.4569], ["O", 0.0045, 0.9839, 0.5246], ["H", 0.4593, 0.0535, 0.2764], ["H", 0.3113, 0.1896, 0.2723], ["H", 0.0705, 0.0433, 0.236], ["H", 0.0964, 0.5093, 0.2461], ["H", 0.9319, 0.5266, 0.8846], ["H", 0.3439, 0.5985, 0.8849], ["H", 0.5486, 0.2268, 0.8769], ["H", 0.7812, 0.0438, 0.9118]]}, "definitions": "The barrier for holes is the channel's valence edge less the insulator's, and that for electrons is the insulator's conduction edge less the channel's. By our own rule, the glass's valence edge passes over one filled level for every 20 anions, which in oxides usually puts it 0.2 to 0.7 eV under the highest, and with nitrogen can put it further. Its conduction edge passes over up to as many empty levels that are spread over fewer than ten atoms.", "run_times": ["r²SCAN and HSE06 on the channel in our DFT code, 2 runs (3 to 12 atoms): 17 to 235 s each on 16 vCPUs (AMD EPYC, Intel Xeon).", "melt, quench and vibrations of the glass with PET-MAD, 6 runs (99 atoms): 1,526 to 2,087 s each on 4 vCPUs (AMD EPYC).", "r²SCAN relaxation of the glass in our DFT code, 6 runs (99 atoms): 142 to 1,364 s each on 16 vCPUs (AMD EPYC, Intel Xeon).", "levels of the glass in our DFT code, once with HSE06 and twice with dielectric-dependent PBE0, 6 runs (99 atoms): 264 to 452 s each on 16 vCPUs (AMD EPYC, Intel Xeon).", "melt and quench of the film with PET-MAD, 16 runs (144 atoms): 1,067 to 2,737 s each on 4 vCPUs (AMD EPYC, Intel Xeon).", "relaxation of the sheet on the film with PET-MAD and D3, 16 runs (180 atoms): 475 to 878 s each on 4 vCPUs (AMD EPYC).", "r²SCAN+rVV10 relaxation of the stack in our DFT code, 16 runs (180 atoms): 129 to 225 s each on 16 vCPUs (AMD EPYC, Intel Xeon)."]}